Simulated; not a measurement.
{"formula": "CaV2O6", "space_group": "C2/m", "property": "core-level shift in X-ray photoemission", "of": {"line": "Ca 2p", "reference": "calcium, in space group 225"}, "method": {"name": "r²SCAN without spin–orbit coupling, with a core electron taken out of one atom in a supercell of 54 atoms, and the valence electrons relaxed (ΔSCF). Our own script subtracts the reference crystal's result", "program": "VASP 6.6.1, with our DFT code and pydefect 0.10.1 for a charged supercell's images", "known_error": "In our tests on 16 lines of oxides with a gap, 11 shifts were 0.4 to 1.5 eV above the measured ones, by 1.1 on average, and the others, which were Ti's and those of the narrow-gap Bi₂O₂Se, were up to 0.8 below them."}, "notes": ["The hole leaves the supercell charged. The screening part includes a correction of +0.61 eV for its periodic images, with the electrons' permittivity of 3.3 to 4.3 that our DFT code gives in r²SCAN.", "Counted from the valence band's top, as the known error's measurements of such crystals are too, a shift tells as much of that top as of the atom's charge. Counted from the Fermi level, as most spectra are, the line would lie higher by up to that top's real distance from the conduction band. The top is r²SCAN's, whose error differs between kinds of state, so a small shift between two crystals with unlike tops may be the functional's.", "A positive shift is a higher binding energy than the reference's. The initial-state part is from the level's depth in the ground state, and the screening part is positive where the hole is screened less well than in the reference. Satellites, vibrations and surfaces are left out.", "The level's depth is from the crystal's own cell, and the screening part from two runs of the supercell with the same settings, with the hole and without. There the hole's atom is a species of its own, and the others may have softer PAW files.", "The reference was calculated at its measured structure.", "The remaining notes are on the crystal's structure and ground state.", "In our tests on thirteen oxides of pentavalent V, the gap in r²SCAN was from 13% narrower than the measured one to 30% wider, and more often wider."], "caution": "The crystal's structure or ground state is in some doubt; see the notes after the results.", "values": {"binding_energy_from_the_valence_band_top_eV": 343.83, "binding_energy_shift_eV": -2.37, "initial_state_part_eV": -5.22, "screening_part_eV": 2.85, "counted_from": "the valence band's top", "reference_counted_from": "the Fermi level"}, "structure": {"cell": {"a": 10.114, "b": 3.636, "c": 7.131, "beta": 103.5}, "sites": [["Ca", "2a", 0, 0, 0], ["V", "4i", 0.2362, 0, 0.6712], ["O", "4i", 0.0902, 0, 0.7284], ["O", "4i", 0.246, 0, 0.3964], ["O", "4i", 0.3601, 0, 0.874]], "relaxed_in": "r²SCAN", "starting_structure": "a calculated one from the Materials Project"}, "ground_state": {"method": "r²SCAN", "program": "our DFT code", "energy_above_hull_meV_per_atom": 0, "magnetic_order": "none"}, "notes_on_the_results": {"notes": ["The remaining notes are on the crystal's structure and ground state.", "Only estimates put some other structures of this formula higher, so one may still be lower. They rest partly on stored DFT results in our DFT code's r²SCAN and our DFT code's r²SCAN+rVV10, shifted by a fit to the scale of our DFT code's r²SCAN, and partly on a structure that a learned potential relaxed, and DFT didn't."]}, "run_times": {"this_property": ["Our DFT code, r²SCAN DFPT permittivity and Born charges with their ground state (9 atoms, 100 k-points, 100-point k-mesh for the density and further k-points of its own for the field's response): 9 s on 16 vCPUs (AMD EPYC).", "pydefect, image-charge correction: 2 s on 4 vCPUs (AMD EPYC).", "Its runs, timed or not, include those on its reference."]}}